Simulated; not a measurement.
{"series": "Defects on O's site in ordered InGaZnO4, at a charge of −1, as scatterers of heat", "what_changes": "the guest", "about": "These values are gathered from the members' own records, and the series may have further members that aren't given here. A pair of members is compared in the methods that have both. The methods disagree on it if two put it in opposite orders, each by more than any stated margin, and it's otherwise too close to tell if one is within that margin. Signs are counted likewise. A percentage is null where the mean size is within the margin. Agreement between methods doesn't show that they're right.", "quantities": [{"quantity": "the thermal resistivity that 1e20 defects per cm³ add at 300 K, in m K/kW", "methods_and_checks": ["Each value is from VASP's force constants in that method, our T-matrix for one defect, and phono3py's Boltzmann equation, with our own sum over the three lowest branches. HSE06 and PBEsol take part of their force constants from r²SCAN, so the three aren't independent. Scattering by free carriers is left out, and for dopants that give them the measured added resistivity is typically four times r²SCAN's. For other impurities r²SCAN's is typically off by a factor of 1.6, either way. Both missed our pass mark of 1.5. Defects nearly always lower the conductivity, so the tally of signs says little here."], "members": [{"member": "N", "note": "It's at 3a (0, 0, 0.0973).", "r²SCAN": 1.52, "HSE06": 1.6, "PBEsol": 1.6}, {"member": "P", "note": "It's at 3a (0, 0, 0.0973).", "r²SCAN": 17.8, "HSE06": 19.8, "PBEsol": 19.0}, {"member": "As", "note": "It's at 3a (0, 0, 0.3548).", "r²SCAN": 15.2, "HSE06": 15.3, "PBEsol": 16.5}], "agreement": {"all methods": {"on_each_member's_sign": {"agree": 3, "disagree": 0}, "on_each_pair's_order": {"agree": 3, "disagree": 0}}, "HSE06 against r²SCAN": {"on_each_member's_sign": {"agree": 3, "disagree": 0}, "on_each_pair's_order": {"agree": 3, "disagree": 0}, "mean_difference": 0.727, "mean_absolute_difference_as_percent_of_the_mean_size": 6.3, "mean_absolute_difference_in_changes_between_members_as_percent_of_their_mean_size": 11.8}, "PBEsol against r²SCAN": {"on_each_member's_sign": {"agree": 3, "disagree": 0}, "on_each_pair's_order": {"agree": 3, "disagree": 0}, "mean_difference": 0.86, "mean_absolute_difference_as_percent_of_the_mean_size": 7.5, "mean_absolute_difference_in_changes_between_members_as_percent_of_their_mean_size": 7.5}}}, {"quantity": "the fall in the conductivity, as a mean over directions, at 300 K with 1e20 defects per cm³, in per cent", "methods_and_checks": ["Each value is from VASP's force constants in that method, our T-matrix for one defect, and phono3py's Boltzmann equation, with our own sum over the three lowest branches. HSE06 and PBEsol take part of their force constants from r²SCAN, so the three aren't independent. Scattering by free carriers is left out, and for dopants that give them the measured added resistivity is typically four times r²SCAN's. For other impurities r²SCAN's is typically off by a factor of 1.6, either way. Both missed our pass mark of 1.5. Defects nearly always lower the conductivity, so the tally of signs says little here."], "members": [{"member": "N", "note": "It's at 3a (0, 0, 0.0973).", "r²SCAN": 3.6, "HSE06": 3.9, "PBEsol": 3.6}, {"member": "P", "note": "It's at 3a (0, 0, 0.0973).", "r²SCAN": 30.5, "HSE06": 33.5, "PBEsol": 30.7}, {"member": "As", "note": "It's at 3a (0, 0, 0.3548).", "r²SCAN": 27.2, "HSE06": 28.1, "PBEsol": 27.8}], "agreement": {"margin": 1.0, "all methods": {"on_each_member's_sign": {"agree": 3, "disagree": 0}, "on_each_pair's_order": {"agree": 3, "disagree": 0}}, "HSE06 against r²SCAN": {"on_each_member's_sign": {"agree": 3, "disagree": 0}, "on_each_pair's_order": {"agree": 3, "disagree": 0}, "mean_difference": 1.4, "mean_absolute_difference_as_percent_of_the_mean_size": 6.9, "mean_absolute_difference_in_changes_between_members_as_percent_of_their_mean_size": 10.0}, "PBEsol against r²SCAN": {"on_each_member's_sign": {"agree": 3, "disagree": 0}, "on_each_pair's_order": {"agree": 3, "disagree": 0}, "mean_difference": 0.267, "mean_absolute_difference_as_percent_of_the_mean_size": 1.3, "mean_absolute_difference_in_changes_between_members_as_percent_of_their_mean_size": 2.2}}}, {"quantity": "the guest's mean stiffness against being moved alone, as a change in per cent from that of the atom that it replaces", "methods_and_checks": ["Each value is from VASP's force constants in that method, our T-matrix for one defect, and phono3py's Boltzmann equation, with our own sum over the three lowest branches. HSE06 and PBEsol take part of their force constants from r²SCAN, so the three aren't independent. Scattering by free carriers is left out, and for dopants that give them the measured added resistivity is typically four times r²SCAN's. For other impurities r²SCAN's is typically off by a factor of 1.6, either way. Both missed our pass mark of 1.5."], "members": [{"member": "N", "note": "It's at 3a (0, 0, 0.0973).", "r²SCAN": 37.0, "HSE06": 40.0, "PBEsol": 41.0}, {"member": "P", "note": "It's at 3a (0, 0, 0.0973).", "r²SCAN": 28.0, "HSE06": 31.0, "PBEsol": 30.0}, {"member": "As", "note": "It's at 3a (0, 0, 0.3548).", "r²SCAN": 25.0, "HSE06": 25.0, "PBEsol": 22.0}], "agreement": {"margin": 2.0, "all methods": {"on_each_member's_sign": {"agree": 3, "disagree": 0}, "on_each_pair's_order": {"agree": 3, "disagree": 0}}, "HSE06 against r²SCAN": {"on_each_member's_sign": {"agree": 3, "disagree": 0}, "on_each_pair's_order": {"agree": 3, "disagree": 0}, "mean_difference": 2.0, "mean_absolute_difference_as_percent_of_the_mean_size": 6.7, "mean_absolute_difference_in_changes_between_members_as_percent_of_their_mean_size": 25.0}, "PBEsol against r²SCAN": {"on_each_member's_sign": {"agree": 3, "disagree": 0}, "on_each_pair's_order": {"agree": 3, "disagree": 0}, "mean_difference": 1.0, "mean_absolute_difference_as_percent_of_the_mean_size": 10.0, "mean_absolute_difference_in_changes_between_members_as_percent_of_their_mean_size": 58.3}}}]}